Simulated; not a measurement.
{"formula": "Ti4Co3Zn", "space_group": "Pmmm", "property": "orbital make-up of the electronic states", "method": {"name": "r²SCAN, with Löwdin's projections of the states", "program": "our DFT code", "known_error": "In our tests on 61 crystals, our DFT code and VASP agreed within 0.05 eV on a centre and 1 point on a share nine times in ten, but another choice of orbitals often changes a share by 10 to 60% of itself, and typically moves a centre by 0.1 eV, or by 0.3 for an early metal's d and 0.7 for a metal's p."}, "notes": ["Our DFT code projects the states on free atoms' orbitals, made orthogonal by Löwdin's method, and our own script averages over energy, so counts and shares are approximate.", "A shell's centre is the mean energy of the middle 80% of its filled states, over all its element's atoms, and its marks are the means around their 10% and 90% points. Its count includes its share of the bonds, so a formally empty shell has one too.", "In our tests against measurement (in arXiv:1505.05245 and arXiv:2007.11150), r²SCAN put the d states of Zn and Cd 1.6 to 3.2 eV too high.", "Energies are from the Fermi level, and states are counted down to −12 eV, or −17 for Ti 3d and Zn 3d. A shell may have gaps between its marks, so its centre is a mean and needn't be a level. Weight in a distant band can pull a mark far out, and the centre too.", "Densities of states are of both spins, and are converged to about 5%, except beside narrow peaks and in dips. Those at the Fermi level are averaged over about 0.1 eV, so beside a steep edge they take in its tail.", "The rest of the states lies in shells that aren't named, such as most elements' outer s, or in no orbital, as between the atoms. Most metals' empty p shells aren't projected on, so their neighbours' counts and shares take in part of that weight.", "The remaining notes are on the crystal's structure and ground state.", "r²SCAN puts the magnetic metals Cr, Fe and Co too low in energy beside many of their compounds, so one that has been made can seem unstable, most of all where that element is among its competing phases.", "r²SCAN can give a metal moments that are too large, or that the real one lacks, and can choose the wrong order."], "caution": "The crystal's structure or ground state is in some doubt; see the notes after the results.", "values": {"filled_shells": {"Ti 3d": {"electrons_per_atom": 3.0, "centre_eV": -2.07, "lower_mark_eV": -4.2, "upper_mark_eV": -0.4}, "Co 3d": {"electrons_per_atom": 7.8, "centre_eV": -2.65, "lower_mark_eV": -4.0, "upper_mark_eV": -1.5}, "Zn 3d": {"electrons_per_atom": 9.9, "centre_eV": -7.46, "lower_mark_eV": -7.6, "upper_mark_eV": -7.3}}, "states_at_the_fermi_level_per_eV_per_atom": 0.6, "mean_states_per_eV_per_atom_in_ranges_from_the_fermi_level": {"−1.5 to 0 eV": 0.68, "−0.3 to 0 eV": 0.55, "0 to 0.3 eV": 0.7, "0 to 1.5 eV": 1.28}, "shares_at_the_fermi_level_percent": {"Ti 3d": 74, "Co 3d": 12, "the rest": 13}, "states_at_the_fermi_level_per_eV_per_atom_of_its_element": {"Ti 3d": 0.89, "Co 3d": 0.2, "Zn 3d": 0.02}}, "structure": {"cell": {"a": 3.024, "b": 4.293, "c": 8.527}, "sites": [["Ti", "1a", 0, 0, 0], ["Ti", "1c", 0, 0, 0.5], ["Ti", "2r", 0, 0.5, 0.2413], ["Co", "1f", 0.5, 0.5, 0], ["Co", "2s", 0.5, 0, 0.2512], ["Zn", "1h", 0.5, 0.5, 0.5]], "relaxed_in": "r²SCAN", "starting_structure": "a calculated one from the Alexandria database"}, "ground_state": {"method": "r²SCAN", "program": "our DFT code", "energy_above_hull_meV_per_atom": 37, "magnetic_order": "ferromagnetic", "kind_of_order_is_decided_in_this_method": false}, "notes_on_the_results": {"notes": ["Within 1.5 eV of the Fermi level the density of states, per eV and atom and averaged over about 0.1 eV, is highest (2.25) at +1.20 eV. Within 1.5 eV of the Fermi level it is lowest (0.50) at −0.25 eV.", "The remaining notes are on the crystal's structure and ground state.", "The magnetic order is undecided, since the lowest states are too close to rank with confidence."]}, "run_times": {"this_property": ["Our DFT code, r²SCAN single point with density of states (8 atoms, 384 k-points, 2,640-point k-mesh for the density of states, spin-polarised): 53 s on 16 vCPUs (AMD EPYC)."]}}